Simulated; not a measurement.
{"formula": "CsSmSiS4", "space_group": "P2_12_12_1", "property": "band gap under pressure", "method": {"name": "r²SCAN+rVV10, from cells of slightly less and more volume with the shape and atoms relaxed, at 0 K", "program": "our DFT code", "known_error": "In our tests of r²SCAN on nine mostly stiff crystals without moments, the gap's dE/d ln V was on average 1.0 eV from the measured one and its dE/dP 7 meV per GPa, though a soft crystal's error per GPa can be many times that; none of those tests used our PAW files with 4f in the core."}, "notes": ["With 4f held in the core, the band edges are those of the other electrons, and the real crystal may have a 4f level between them.", "The remaining notes are on the crystal's structure and ground state.", "Sm is calculated as trivalent, with its 4f electrons held in the core, so their moment and levels are left out. Its PAW file is pslibrary's, regenerated with an added f projector that was set by agreement with VASP.", "Sm's empty 4f level may really lie below the conduction band, and narrow the gap.", "The gap in r²SCAN+rVV10 is usually too narrow, unless a real 4f level lies inside it."], "structure": {"cell": {"a": 6.378, "b": 6.708, "c": 17.629}, "sites": [["Cs", "4a", -0.0032, 0.0098, 0.0325], ["Sm", "4a", 0.2069, 0.5164, 0.728], ["Si", "4a", 0.2109, 0.0182, 0.3353], ["S", "4a", 0.0517, 0.5147, 0.0933], ["S", "4a", 0.0698, 0.7489, 0.8564], ["S", "4a", 0.1061, 0.246, 0.8482], ["S", "4a", 0.1181, 0.0651, 0.221]], "relaxed_in": "r²SCAN+rVV10", "starting_structure": "a measured one from the Crystallography Open Database"}, "values": {"gap_slope_with_pressure_meV_per_GPa": -41.4, "gap_slope_with_log_volume_eV": 1.09, "least_direct_gap_slope_with_log_volume_eV": 1.19, "hydrostatic_bulk_modulus_GPa": 26.4}, "ground_state": {"method": "r²SCAN+rVV10", "program": "our DFT code", "energy_above_hull_meV_per_atom": 0, "band_gap_eV": 3.16, "magnetic_order_without_4f_moments": "none"}, "notes_on_the_results": {"notes": ["With 2% less and more volume (steps of 0.02 in ln V), and the shape and atoms relaxed, the pressure changes by +0.55 and −0.50 GPa, which is a bulk modulus of 26.4 GPa. Each 1% of volume changes a by 0.37%, b by 0.24% and c by 0.39%.", "The r²SCAN+rVV10 gap changes by −23 meV when squeezed and by +21 meV when stretched, so dE/d ln V is 1.09 eV and dE/dP is −41.4 meV per GPa.", "The least direct gap changes by −26 meV when squeezed and by +22 meV when stretched, so its dE/d ln V is 1.19 eV and its dE/dP is −45.0 meV per GPa."]}, "run_times": {"this_property": ["Our DFT code, r²SCAN+rVV10 relaxation in a fixed cell, 8 runs (28 atoms, 60 k-points): from 43 s to 68 s (both of those: 3 steps) on 16 vCPUs (AMD EPYC), summing to 7.4 min.", "Our DFT code, r²SCAN+rVV10 single point with band energies, 3 runs (28 atoms, 12 k-points): from 15 s (bands at 28 k-points) to 21 s (bands at 29 k-points) on 16 vCPUs (AMD EPYC), summing to 56 s.", "Together these used 2.2 vCPU-hours."]}}